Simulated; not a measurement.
{"formula": "ZrCr6P4", "space_group": "P-6m2", "property": "relaxed structure and formation energy", "method": {"name": "r²SCAN", "program": "dft", "known_error": "On magnetic metals in our tests, it missed measured formation enthalpies by 0.08 eV per atom and volumes by 2% on average. Its competing phases and elements may have used any of our builds. Put on one zero, their energies agreed within 0.13 meV per atom in nine of ten, but about one magnetic run in fifty ended in another state."}, "notes": ["A learned potential took the relaxation's first steps, and DFT finished it. No distortion of lower symmetry was looked for, except any that an order of spins or orbitals brings, so the crystal may be unstable against one.", "The hull is built from a list of measured and predicted phases of these elements, in the same method. Most of those were relaxed by a learned potential and then loosely by DFT, which in a few left the potential's cell as it was.", "In our tests the cohesive energies of 22 transition metals missed by 0.4 eV per atom on average, and a compound carries its elements' errors in proportion.", "The states at the Fermi level are averaged over about 0.1 eV.", "A label such as Cr1 counts that element's sites, in the structure's order.", "Our list of phases has no other structure of this formula, so none was compared.", "r²SCAN puts the magnetic metals Cr, Fe and Co too low in energy beside many of their compounds, so one that has been made can seem unstable, most of all where that element is among its competing phases. In our tests, the formation energies of CoSb, Co₂P, Zr₂Co, HfCo₂, FeGe, FeSi and Cr₃Si lay about 0.1 to 0.2 eV per atom above measured ones, but those of Pt's alloys with Cr or Fe (CrPt₃, FePt, FePt₃ and Fe₃Pt) lay about as far below.", "r²SCAN can give a metal moments that are too large, or that the real one lacks, and can choose the wrong order."], "caution": "Some of these results are doubtful; see the notes after them.", "values": {"formation_energy_eV_per_atom": -0.585, "energy_above_hull_meV_per_atom": 30, "cohesive_energy_eV_per_atom": 4.24, "band_gap_eV": 0.0, "states_at_fermi_level_per_eV_per_atom": 0.44, "unenhanced_sommerfeld_coefficient_mJ_per_K2_per_mol_of_atoms": 1.03, "density_g_per_cm3": 5.95, "volume_Å3_per_atom": 13.37, "magnetic_order": "ferrimagnetic", "kind_of_order_is_decided_in_this_method": true, "net_moment_μB_per_formula_unit": 0.72, "dimensions_of_bonding": 3, "is_polar": false, "nearest_neighbours_Å": {"Cr–P": 2.33, "Zr–P": 2.78}, "neighbours": {"Zr": "6 P at 2.78 Å, 6 Cr at 3.03 Å and 2 Zr at 3.51 Å [ZrP₆ trigonal prism; 6 more Cr at 3.50 Å]", "Cr1": "5 P at 2.46 Å and 6 Cr (2 at 2.70 and 4 at 2.78 Å)", "Cr2": "4 P (2 at 2.33 and 2 at 2.34 Å), 6 Cr (2 at 2.68 and 4 at 2.78 Å) and 2 Zr at 3.03 Å [CrP₄ tetrahedron, angles 97 to 113°]", "P1": "9 Cr (6 at 2.34 and 3 at 2.46 Å)", "P2": "6 Cr (2 at 2.33 and 4 at 2.46 Å) and 2 Zr at 2.78 Å"}, "lowest_mixture_of_other_formulas": [{"formula": "Cr2P", "space_group": "P-62m", "share_of_atoms": 0.818, "formation_energy_eV_per_atom": -0.406, "structure_is_from": "the Materials Project"}, {"formula": "ZrP", "space_group": "P6_3/mmc", "share_of_atoms": 0.182, "formation_energy_eV_per_atom": -1.557, "structure_is_from": "the Materials Project"}], "energy_above_that_mixture_meV_per_atom": 30}, "structure": {"cell": {"a": 6.951, "c": 3.514}, "sites": [["Zr", "1a", 0, 0, 0], ["Cr", "3j", 0.5374, 0.4626, 0], ["Cr", "3k", 0.2048, 0.7952, 0.5], ["P", "1c", "1/3", "2/3", 0], ["P", "3k", 0.8211, 0.1789, 0.5]], "relaxed_in": "r²SCAN", "before_relaxation": {"source": "a calculated one, made by putting other elements into a structure from the Materials Project or the Crystallography Open Database and relaxing it with the learned potential PET-OMat", "space_group": "P-6m2", "cell": {"a": 7.115, "c": 3.156}, "sites": [["Zr", "1a", 0, 0, 0], ["Cr", "3j", 0.5375, 0.4625, 0], ["Cr", "3k", 0.1999, 0.8001, 0.5], ["P", "1c", "1/3", "2/3", 0], ["P", "3k", 0.8199, 0.1801, 0.5]]}}, "notes_on_the_results": {"notes": ["Through its 6 P, Zr shares faces with 2 Zr, edges with 12 Cr, and corners with 12 Cr. Through its 5 P, Cr1 shares edges with 2 Zr and 8 Cr, and corners with 4 Zr and 12 Cr (Cr–P–Cr 120 to 133°). Through its 4 P, Cr2 shares edges with 2 Zr and 6 Cr, and corners with 14 Cr (Cr–P–Cr 97 to 141°).", "The formation energy is relative to ω-Zr (lower in r²SCAN than its usual form), antiferromagnetic bcc Cr and black P (measured enthalpies usually start from red P or else from white P, which lies higher).", "A non-collinear magnetic order, of which none was calculated, is likely to be lower.", "In its magnetic order, a distortion strains the crystal by up to 0.4% and shifts atoms by up to 0.05 Å, which is averaged out in the structure that is given."]}, "run_times": {"relaxation_and_ground_state": ["r²SCAN single point, 30 runs (11 atoms): from 9 s (275 k-points, light settings) to 69 s (275 k-points, spin-polarised, light settings) on 4 vCPUs (AMD EPYC), summing to 15 min.", "r²SCAN single point, 20 runs (spin-polarised): from 9 s (11 atoms, 735 k-points) to 1.8 min (22 atoms, 216 k-points, light settings) on 16 vCPUs (AMD EPYC), summing to 13 min.", "r²SCAN relaxation, 13 runs (spin-polarised): from 10 s (11 atoms, 297 k-points, 2 steps) to 82 s (22 atoms, 128 k-points, 7 steps) on 16 vCPUs (AMD EPYC), summing to 7.9 min.", "r²SCAN single point (11 atoms, 275 k-points, spin-polarised, light settings): 3.0 min on 16 vCPUs (AMD EPYC).", "r²SCAN single point (11 atoms, 250 k-points, spin-polarised, light settings): 57 s on 4 vCPUs (AMD EPYC).", "r²SCAN single point with band energies (11 atoms, 600 k-points, bands at 265 k-points, spin-polarised): 40 s on 16 vCPUs (AMD EPYC).", "Together these used 7.5 vCPU-hours."]}}